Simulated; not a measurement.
{"formula": "CrCoIr2", "space_group": "Amm2", "property": "Bader charges", "method": {"name": "r²SCAN, with Bader's analysis of the density", "program": "our DFT code", "known_error": "In our tests on over 100 crystals, our DFT code's and VASP's mean charges of an element differed by 0.01 e in the median, and by about 0.3 e at most, in perchlorates, where our DFT code's match a calculation with all the electrons."}, "notes": ["Sites are numbered by element in the order of the structure's list, and are given only where an element's atoms differ by 0.05 e or more.", "A Bader charge is not an oxidation state: in a salt it's usually smaller, and in an alloy it also counts how the atoms share the space.", "Our own script averages the atoms' charges, and gives any maximum of the density on a bond between two like atoms of a non-metal or metalloid to those atoms.", "Electrons between the atoms, as in an electride, count as an atom's unless the density has a maximum there.", "The values leave out spin–orbit coupling.", "The remaining notes are on the crystal's structure and ground state.", "r²SCAN puts the magnetic metals Cr, Fe and Co too low in energy beside many of their compounds, so one that has been made can seem unstable, most of all where that element is among its competing phases.", "r²SCAN can give a metal moments that are too large, or that the real one lacks, and can choose the wrong order."], "structure": {"cell": {"a": 4.236, "b": 5.344, "c": 9.286}, "sites": [["Cr", "2a", 0, 0, 0], ["Cr", "2b", 0.5, 0, 0.3337], ["Co", "4d", 0, 0.2511, 0.2495], ["Ir", "2a", 0, 0, 0.4968], ["Ir", "2b", 0.5, 0, 0.8354], ["Ir", "4e", 0.5, 0.2478, 0.0889]], "relaxed_in": "r²SCAN", "starting_structure": "a calculated one from the Open Quantum Materials Database"}, "values": {"mean_charges_e": {"Cr": 1.01, "Co": 0.25, "Ir": -0.63}, "charges_of_unlike_sites_e": {"Ir1": -0.68, "Ir2": -0.71, "Ir3": -0.57}, "mean_basin_volumes_Å3": {"Cr": 9.2, "Co": 10.7, "Ir": 16.3}}, "ground_state": {"method": "r²SCAN", "program": "our DFT code", "energy_above_hull_meV_per_atom": 63, "magnetic_order": "ferrimagnetic"}, "notes_on_the_results": {"notes": ["The remaining notes are on the crystal's structure and ground state.", "Another structure of this formula, one from OQMD in space group Pmmn, lies 12 meV per atom below the crystal."]}, "run_times": {"this_property": ["Our DFT code, r²SCAN single point with Bader charges (8 atoms, 864 k-points, spin-polarised): 2.0 min on 16 vCPUs (Intel Xeon)."]}}